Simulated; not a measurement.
{"formula": "FeOF", "space_group": "P4_12_12", "property": "orbital make-up of the electronic states", "method": {"name": "r²SCAN+U (U = 2.5 eV on Fe), with Löwdin's projections of the states", "program": "our DFT code", "known_error": "In our tests on eleven compounds of Cr to Ni, VASP's U, which acts on other orbitals than our DFT code's, gave the d states 1 to 9 points more of the valence edge, in one made the lowest empty state another band's, and moved the d states' centre up by up to 0.4 eV and the anion's p down by up to 0.6 in the five where those were compared, while another choice of orbitals often changes a share by 10 to 60% of itself."}, "notes": ["Our DFT code projects the states on free atoms' orbitals, made orthogonal by Löwdin's method, and our own script averages over energy, so counts and shares are approximate.", "A shell's centre is the mean energy of the middle 80% of its filled states, over all its element's atoms, and its marks are the means around their 10% and 90% points. Its count includes its share of the bonds, so a formally empty shell has one too.", "What a shell has below the lowest energy that is counted, as in the 2s bands of N, O and F, is left out, so its count can be short.", "Energies are from the valence-band top, and states are counted down to −12 eV. A shell may have gaps between its marks, so its centre is a mean and needn't be a level. Weight in a distant band can pull a mark far out, and the centre too.", "The U lowers the filled states of the shell that it acts on and raises the empty ones, so these figures depend on its size.", "The shares of the highest filled and the lowest empty state are means over any states that are degenerate with them. Those within 0.3 eV can differ, since a flatter band nearby can outweigh that state.", "The rest of the states lies in shells that aren't named, such as most elements' outer s, or in no orbital, as between the atoms. Most metals' empty p shells aren't projected on, so their neighbours' counts and shares take in part of that weight.", "The remaining notes are on the crystal's structure and ground state.", "In our tests on oxides, the gap in r²SCAN with a U missed measured ones by 0.5 eV on average, and was about as often too wide as too narrow.", "r²SCAN+U can choose the wrong magnetic order, or give one to a crystal that really has none."], "caution": "The crystal's structure or ground state is in some doubt; see the notes after the results.", "structure": {"cell": {"a": 4.74, "c": 5.95}, "sites": [["Fe", "4a", 0.0428, 0.0428, 0], ["O", "4a", 0.3197, 0.3197, 0], ["F", "4a", 0.7047, 0.7047, 0]], "relaxed_in": "r²SCAN+U (U = 2.5 eV on Fe)", "starting_structure": "a calculated one from the Materials Project"}, "values": {"filled_shells": {"Fe 3d": {"electrons_per_atom": 5.6, "centre_eV": -5.54, "lower_mark_eV": -7.1, "upper_mark_eV": -1.6}, "O 2p": {"electrons_per_atom": 5.2, "centre_eV": -2.35, "lower_mark_eV": -5.9, "upper_mark_eV": -0.4}, "F 2p": {"electrons_per_atom": 5.7, "centre_eV": -4.3, "lower_mark_eV": -6.5, "upper_mark_eV": -2.4}}, "shares_within_0.3_eV_of_the_valence_band_top_percent": {"O 2p": 65, "Fe 3d": 26, "F 2p": 6, "the rest": 3}, "shares_within_0.3_eV_of_the_conduction_band_bottom_percent": {"Fe 3d": 91, "O 2p": 6, "F 2p": 2, "the rest": 1}, "shares_of_the_highest_filled_state_percent": {"O 2p": 60, "Fe 3d": 28, "F 2p": 8, "the rest": 4}, "shares_of_the_lowest_empty_state_percent": {"Fe 3d": 94, "O 2p": 2, "F 2p": 1, "the rest": 3}}, "ground_state": {"method": "r²SCAN+U", "program": "our DFT code", "energy_above_hull_meV_per_atom": 26, "magnetic_order": "antiferromagnetic"}, "notes_on_the_results": {"notes": ["The remaining notes are on the crystal's structure and ground state.", "Another structure of this formula, one from the Materials Project in space group P4_2/m, lies 24 meV per atom below the crystal."]}, "run_times": {"this_property": ["Our DFT code, r²SCAN+U single point with density of states (12 atoms, 180 k-points, 1,440-point k-mesh for the density of states, spin-polarised): 72 s on 16 vCPUs (Intel Xeon)."]}}